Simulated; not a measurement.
{"material": "ScIr₂ on β-Ga₂O₃(001)", "family": "contacts to zinc oxide and gallium oxide", "design": {"semiconductor": "beta-Ga2O3", "face": "(001)", "contact": "ScIr2"}, "name": "ScIr₂ on β-Ga₂O₃(001)", "semiconductor": "beta-Ga2O3", "semiconductor_face": "(001)", "contact": "ScIr2", "contact_structure": "relaxed from COD 2310175", "contact_space_group": "Fd-3m", "spin": "none, so any magnetic order is left out", "terminating_element": null, "segregated_element": null, "method": "Periodic cells of alternating semiconductor and contact, each with two interfaces and its own orientation of the contact, which takes the strain. The learned potential PET-MAD chose each cell's endings and arrangement. The DFT code then relaxed all but the semiconductor's middle in r²SCAN (PAW, 480 eV). A barrier joins r²SCAN's Fermi level to the bulk's HSE06 band edges through the electrostatic potential in that middle. It and the interface energy are means of the cell's two interfaces. The interface energy is against the bulk semiconductor and the strained contact, whose strain energy is the learned potential's, at the chemical potentials given, which are in the middle of any range that is left free, and against the pure element for any added atoms. That with no reservoir has each cell at the potentials that favour it least, of those that the two crystals allow. A relaxation has settled once its forces are under 0.12 eV/Å and the next step promises under 0.03 eV, or once they are under 0.35 eV/Å and two steps have gained under 0.03 eV.", "check_against_measurements": {"summary": "This method failed its comparison with measurements on such contacts. Against published electron barriers of 28 contacts on ZnO and β-Ga₂O₃, it was 0.57 eV off (root mean square), and 0.28 eV too low on average. The difference between two contacts was 0.75 eV off, which is worse than the 0.25 eV of predicting none, as it makes barriers vary with the metal far more than measured ones do. Compounds and interface energies are unchecked. That comparison came before the search was made to favour stoichiometric faces, and a rerun of most of its cases was still worse than predicting none. The calculated gaps of ZnO and β-Ga₂O₃ are only 2.50 and 4.19 eV, against a measured 3.35 (as quoted in Allen's thesis, University of Canterbury, 2008) and 4.88 (as quoted by Mock et al., Physical Review B 96, 245205, 2017), so hole barriers are probably too low. So these values are this method's, and aren't known to be a real contact's.", "properties": {}}, "notes": ["every interface is clean and at 0 K; the search lets the outer 3 to 4 Å of each crystal mix, which for a reactive metal can take up most or all of the contact, as that may be only 11 Å thick", "the search is short and can miss the lowest arrangement, and the barriers have no image lowering or band bending", "the k-mesh is shifted to leave out the zone's centre, so states at a band's very edge aren't sampled; a negative barrier means that the Fermi level lies in the band, and its size is rough", "in choosing the cells, any more or less O than a stoichiometric face has was priced at whichever end of the semiconductor's range of chemical potentials favours it least"], "caution": "Some of these results are doubtful; see the notes after them.", "electron_barrier_eV": 0.33, "hole_barrier_eV": 3.86, "hse06_band_gap_eV": 4.19, "interface_energy_J_per_m2": -0.94, "interface_energy_with_no_reservoir_J_per_m2": 0.76, "values_are": "means over the cells", "cells_without_a_result": 0, "barrier_standard_error_eV": 0.27, "barrier_standard_error_is": "from the 0.27 eV by which such a contact's cells usually scatter", "chemical_potentials_against_the_elements_eV": {"Ga": -2.61, "O": -1.74, "Sc": -1.24, "Ir": -0.62}, "cells": [{"contact_face": "(110)", "contact_strains_percent": [4.1, -6.6], "area_angstrom2": 74.5, "formula": "Ga65Ir34O103Sc22", "electron_barrier_eV": 0.33, "hole_barrier_eV": 3.86, "interface_energy_J_per_m2": -0.94, "k_mesh": [4, 4, 1], "largest_force_eV_per_angstrom": 0.062, "relaxation_settled": true, "thickest_mixed_layer_angstrom": 1.5, "contact_atoms": 56, "contact_atoms_over_3.6_angstrom_from_the_semiconductors": 32, "structure_from_the_learned_potential": {"lattice_angstrom": [[4.557, 6.128, 0.0], [-7.596, 6.128, 0.0], [0.426, -1.772, 36.996]], "species": ["Ir", "Ir", "Sc", "Sc", "Sc", "Sc", "Ir", "Ir", "Ir", "Ir", "Ir", "Ir", "Ir", "Ir", "Sc", "Sc", "Sc", "Ir", "Sc", "Sc", "O", "O", "O", "O", "O", "O", "O", "Ga", "Ga", "Ga", "O", "O", "O", "Ga", "Ga", "O", "Ga", "Ga", "Ga", "O", "O", "O", "O", "O", "O", "O", "O", "Ga", "Ga", "Ga", "Ga", "O", "O", "O", "O", "Ga", "Ga", "Ga", "Ga", "O", "O", "O", "O", "O", "O", "O", "O", "Ga", "Ga", "Ga", "Ga", "O", "O", "O", "O", "Ga", "Ga", "Ga", "Ga", "O", "O", "O", "O", "O", "O", "O", "O", "Ga", "Ga", "Ga", "Ga", "O", "O", "O", "O", "Ga", "Ga", "Ga", "Ga", "O", "O", "O", "O", "O", "O", "O", "O", "Ga", "Ga", "Ga", "Ga", "O", "O", "O", "O", "Ga", "Ga", "Ga", "Ga", "O", "O", "O", "O", "O", "O", "O", "O", "Ga", "Ga", "Ga", "Ga", "O", "O", "O", "O", "Ga", "Ga", "Ga", "Ga", "O", "O", "O", "O", "O", "O", "O", "O", "Ga", "Ga", "Ga", "Ga", "O", "O", "O", "O", "Ga", "Ga", "Ga", "Ga", "O", "O", "O", "O", "O", "O", "O", "O", "Ga", "Ga", "Ga", "Ga", "O", "O", "O", "O", "Ga", "Ga", "Ga", "Ga", "O", "O", "O", "O", "O", "O", "O", "O", "Sc", "Sc", "Sc", "Sc", "Sc", "Ga", "Ir", "Ir", "Ir", "Ir", "Ir", "Ir", "Ir", "Ir", "Ir", "Sc", "Sc", "Sc", "Sc", "Ir", "Ir", "Ir", "Ir", "Ir", "Ir", "Ir", "Ir", "Sc", "Sc", "Sc", "Sc", "Ir", "Ir", "Ir", "Ir", "Ir", "Ir"], "cartesian_positions_angstrom": [[-0.324, 6.544, -15.632], [-3.953, 9.841, -15.544], [-0.911, 3.603, -15.552], [-4.809, 6.674, -15.486], [-0.296, 0.442, -15.483], [-4.077, 3.574, -15.478], [1.632, 5.103, -15.078], [-2.027, 8.309, -15.101], [1.564, 2.629, -14.256], [-2.461, 5.849, -14.228], [-1.798, 10.812, -14.247], [1.729, 7.53, -14.135], [-0.575, 1.898, -13.206], [-2.282, 3.688, -13.02], [-3.73, 8.223, -12.961], [-0.459, 8.094, -12.739], [0.005, 5.106, -12.733], [-6.192, 6.675, -12.731], [3.142, 5.257, -12.398], [-4.168, 5.228, -12.055], [-3.318, 9.808, -11.818], [1.464, 4.308, -11.693], [-0.367, 9.636, -11.536], [-0.428, 6.554, -11.362], [-3.274, 6.472, -10.793], [-6.036, 6.184, -10.755], [3.065, 6.196, -10.637], [-1.64, 3.316, -10.566], [1.391, 3.395, -10.105], [-3.121, 9.459, -10.018], [-0.1, 2.361, -9.98], [1.512, 8.382, -9.866], [-4.702, 8.527, -9.842], [-1.629, 6.475, -9.812], [-0.09, 9.242, -9.758], [-1.691, 8.368, -9.659], [0.024, 0.467, -9.548], [-4.61, 6.661, -9.408], [1.679, 6.594, -9.362], [-1.533, 4.701, -9.13], [1.484, 4.733, -8.825], [-3.022, 10.833, -8.804], [-4.594, 4.668, -8.788], [0.023, 6.75, -8.222], [-6.111, 6.769, -8.131], [-3.114, 6.703, -8.103], [3.096, 6.747, -8.051], [-0.01, 4.88, -7.477], [-3.072, 4.863, -7.422], [-1.527, 10.973, -7.372], [3.055, 4.86, -7.35], [0.008, 2.969, -7.198], [-3.059, 2.938, -7.172], [-4.536, 9.07, -7.133], [-1.506, 9.049, -7.083], [-3.029, 8.044, -6.798], [0.004, 8.024, -6.803], [-6.078, 8.114, -6.798], [-1.508, 2.012, -6.795], [-3.026, 11.357, -6.249], [-4.572, 5.228, -6.254], [1.505, 5.214, -6.273], [-1.522, 5.175, -6.324], [0.005, 7.579, -5.043], [-1.518, 1.507, -5.048], [-3.037, 7.592, -5.035], [-6.081, 7.626, -5.049], [-3.038, 10.878, -4.484], [-4.557, 4.751, -4.484], [1.519, 4.751, -4.484], [-1.519, 4.751, -4.484], [0.0, 3.757, -4.196], [-4.557, 9.885, -4.196], [-3.038, 3.757, -4.196], [-1.519, 9.885, -4.196], [0.0, 1.848, -3.866], [-4.557, 7.976, -3.866], [1.519, 7.976, -3.866], [-1.519, 7.976, -3.866], [-3.038, 12.213, -3.178], [-4.557, 6.085, -3.178], [1.519, 6.085, -3.178], [-1.519, 6.085, -3.178], [0.0, 8.141, -2.462], [-1.519, 2.013, -2.462], [-3.038, 8.141, -2.462], [-6.076, 8.141, -2.462], [0.0, 6.251, -1.775], [3.038, 6.251, -1.775], [-3.038, 6.251, -1.775], [-6.076, 6.251, -1.775], [0.0, 4.341, -1.445], [3.038, 4.341, -1.445], [-3.038, 4.341, -1.445], [-1.519, 10.469, -1.445], [0.0, 9.476, -1.156], [-1.519, 3.348, -1.156], [-3.038, 9.476, -1.156], [1.519, 3.348, -1.156], [0.0, 0.476, -0.616], [-4.557, 6.604, -0.616], [1.519, 6.604, -0.616], [-1.519, 6.604, -0.616], [0.0, 9.008, 0.616], [-1.519, 2.88, 0.616], [-3.038, 9.008, 0.616], [1.519, 2.88, 0.616], [0.0, 0.008, 1.156], [-4.557, 6.136, 1.156], [1.519, 6.136, 1.156], [-1.519, 6.136, 1.156], [0.0, 5.143, 1.445], [3.038, 5.143, 1.445], [-3.038, 5.143, 1.445], [-6.076, 5.143, 1.445], [0.0, 3.233, 1.775], [-4.557, 9.361, 1.775], [-3.038, 3.233, 1.775], [-1.519, 9.361, 1.775], [0.0, 1.343, 2.462], [-4.557, 7.471, 2.462], [1.519, 7.471, 2.462], [-1.519, 7.471, 2.462], [0.0, 9.527, 3.178], [-1.519, 3.399, 3.178], [-3.038, 9.527, 3.178], [1.519, 3.399, 3.178], [0.0, 7.636, 3.866], [-1.519, 1.509, 3.866], [-3.038, 7.636, 3.866], [-6.076, 7.636, 3.866], [0.0, 5.727, 4.196], [3.038, 5.727, 4.196], [-3.038, 5.727, 4.196], [-6.076, 5.727, 4.196], [-4.557, 4.734, 4.484], [-1.519, 4.734, 4.484], [-3.038, 10.861, 4.484], [1.519, 4.734, 4.484], [0.0, 1.866, 5.039], [-4.561, 8.0, 5.046], [1.522, 8.012, 5.03], [-1.518, 8.011, 5.04], [-4.55, 4.293, 6.281], [-1.52, 4.287, 6.273], [-3.042, 10.41, 6.28], [1.516, 4.273, 6.267], [1.522, 7.534, 6.777], [0.005, 1.368, 6.785], [-4.563, 7.542, 6.809], [-1.513, 7.568, 6.808], [0.004, 6.569, 7.145], [-3.032, 6.582, 7.162], [-6.071, 6.535, 7.175], [3.03, 6.543, 7.169], [0.002, 4.653, 7.396], [-3.032, 4.676, 7.41], [-1.515, 10.744, 7.421], [3.027, 4.609, 7.417], [0.003, 2.72, 8.088], [-3.031, 2.744, 8.097], [-1.509, 8.883, 8.14], [-4.579, 8.851, 8.151], [-1.505, 4.853, 8.82], [1.502, 4.782, 8.823], [-4.529, 4.828, 8.868], [-3.059, 10.903, 8.864], [-1.508, 2.862, 9.35], [-3.05, 9.053, 9.558], [1.471, 2.889, 9.551], [0.062, 9.085, 9.56], [0.013, 7.188, 9.938], [3.053, 7.108, 9.961], [-3.033, 7.173, 9.982], [-6.123, 7.107, 10.006], [1.506, 6.148, 10.061], [-1.505, 6.185, 10.122], [-4.554, 6.174, 10.154], [-3.058, 12.203, 10.175], [-0.083, 3.246, 10.661], [-2.918, 3.271, 10.677], [-1.475, 9.384, 10.699], [-4.619, 9.31, 10.735], [1.424, 5.547, 11.798], [-3.082, 11.333, 11.881], [-4.506, 5.632, 11.939], [-1.505, 5.736, 11.987], [-1.475, 3.59, 12.012], [-1.26, 10.3, 12.387], [2.593, 4.09, 12.446], [0.184, 6.143, 13.271], [-3.149, 6.218, 13.337], [-0.082, 0.1, 13.498], [0.641, 9.084, 14.024], [-1.675, 1.817, 14.142], [0.526, 3.382, 14.239], [-1.927, 4.334, 14.826], [2.423, 5.557, 14.92], [-6.005, 7.226, 14.894], [-1.592, 8.648, 14.785], [-3.736, 7.813, 15.713], [0.216, 5.023, 16.129], [-2.935, 10.889, 16.136], [-4.357, 4.894, 16.19], [0.842, 7.748, 16.288], [-0.533, 1.875, 16.502], [2.125, 3.341, 16.525], [-1.811, 6.442, 16.508], [-1.758, 8.813, 17.487], [2.256, 5.673, 17.65], [-1.822, 4.108, 17.577], [-5.607, 7.082, 17.548], [-4.032, 3.242, 18.479], [-0.146, 0.26, 18.789], [0.576, 3.374, 18.926], [-3.249, 6.438, 18.904], [-0.188, 6.418, 18.925], [-3.967, 9.524, 18.903], [-5.778, 4.901, 19.12], [-2.08, 1.844, 19.15], [-5.636, 7.324, 20.177], [-2.074, 4.266, 20.163], [-1.426, 8.623, 20.129], [2.279, 5.585, 20.26]]}, "structure_relaxed_in_r2scan": {"lattice_angstrom": [[4.557, 6.128, 0.0], [-7.596, 6.128, 0.0], [0.353, -1.75, 36.99]], "species": ["Ir", "Ir", "Sc", "Sc", "Sc", "Sc", "Ir", "Ir", "Ir", "Ir", "Ir", "Ir", "Ir", "Ir", "Sc", "Sc", "Sc", "Ir", "Sc", "Sc", "O", "O", "O", "O", "O", "O", "O", "Ga", "Ga", "Ga", "O", "O", "O", "Ga", "Ga", "O", "Ga", "Ga", "Ga", "O", "O", "O", "O", "O", "O", "O", "O", "Ga", "Ga", "Ga", "Ga", "O", "O", "O", "O", "Ga", "Ga", "Ga", "Ga", "O", "O", "O", "O", "O", "O", "O", "O", "Ga", "Ga", "Ga", "Ga", "O", "O", "O", "O", "Ga", "Ga", "Ga", "Ga", "O", "O", "O", "O", "O", "O", "O", "O", "Ga", "Ga", "Ga", "Ga", "O", "O", "O", "O", "Ga", "Ga", "Ga", "Ga", "O", "O", "O", "O", "O", "O", "O", "O", "Ga", "Ga", "Ga", "Ga", "O", "O", "O", "O", "Ga", "Ga", "Ga", "Ga", "O", "O", "O", "O", "O", "O", "O", "O", "Ga", "Ga", "Ga", "Ga", "O", "O", "O", "O", "Ga", "Ga", "Ga", "Ga", "O", "O", "O", "O", "O", "O", "O", "O", "Ga", "Ga", "Ga", "Ga", "O", "O", "O", "O", "Ga", "Ga", "Ga", "Ga", "O", "O", "O", "O", "O", "O", "O", "O", "Ga", "Ga", "Ga", "Ga", "O", "O", "O", "O", "Ga", "Ga", "Ga", "Ga", "O", "O", "O", "O", "O", "O", "O", "O", "Sc", "Sc", "Sc", "Sc", "Sc", "Ga", "Ir", "Ir", "Ir", "Ir", "Ir", "Ir", "Ir", "Ir", "Ir", "Sc", "Sc", "Sc", "Sc", "Ir", "Ir", "Ir", "Ir", "Ir", "Ir", "Ir", "Ir", "Sc", "Sc", "Sc", "Sc", "Ir", "Ir", "Ir", "Ir", "Ir", "Ir"], "cartesian_positions_angstrom": [[-0.288, 6.538, -15.628], [-3.859, 9.868, -15.406], [-0.819, 3.562, -15.561], [-4.73, 6.656, -15.523], [-0.244, 0.408, -15.473], [-4.009, 3.553, -15.491], [1.64, 5.047, -15.168], [-1.974, 8.274, -15.055], [1.601, 2.602, -14.284], [-2.415, 5.79, -14.219], [-1.669, 10.794, -14.256], [1.796, 7.454, -14.136], [-0.511, 1.87, -13.222], [-2.239, 3.619, -12.995], [-3.697, 8.186, -12.942], [-0.352, 8.111, -12.752], [0.024, 5.112, -12.763], [-6.112, 6.626, -12.763], [3.173, 5.285, -12.392], [-4.105, 5.2, -12.057], [-3.317, 9.806, -11.799], [1.473, 4.329, -11.692], [-0.387, 9.64, -11.515], [-0.386, 6.563, -11.336], [-3.261, 6.496, -10.79], [-6.037, 6.235, -10.709], [3.082, 6.197, -10.617], [-1.637, 3.314, -10.559], [1.406, 3.403, -10.125], [-3.103, 9.459, -10.014], [-0.093, 2.389, -9.94], [1.523, 8.397, -9.807], [-4.692, 8.552, -9.783], [-1.614, 6.48, -9.848], [-0.088, 9.244, -9.762], [-1.682, 8.363, -9.608], [0.042, 0.486, -9.559], [-4.618, 6.676, -9.425], [1.686, 6.596, -9.374], [-1.544, 4.738, -9.058], [1.488, 4.737, -8.816], [-3.016, 10.827, -8.778], [-4.59, 4.665, -8.77], [0.049, 6.763, -8.183], [-6.112, 6.779, -8.104], [-3.154, 6.726, -8.078], [3.093, 6.756, -8.037], [-0.02, 4.898, -7.491], [-3.059, 4.886, -7.445], [-1.523, 10.991, -7.381], [3.055, 4.876, -7.365], [0.005, 2.992, -7.14], [-3.054, 2.966, -7.11], [-4.541, 9.097, -7.072], [-1.506, 9.067, -7.028], [-3.033, 8.062, -6.8], [0.008, 8.044, -6.799], [-6.079, 8.129, -6.8], [-1.511, 2.019, -6.799], [-3.026, 11.364, -6.234], [-4.57, 5.226, -6.24], [1.505, 5.217, -6.258], [-1.522, 5.197, -6.3], [0.005, 7.599, -5.023], [-1.517, 1.521, -5.032], [-3.037, 7.613, -5.018], [-6.082, 7.641, -5.033], [-3.038, 10.878, -4.484], [-4.557, 4.751, -4.484], [1.519, 4.751, -4.484], [-1.519, 4.751, -4.484], [0.0, 3.757, -4.196], [-4.557, 9.885, -4.196], [-3.038, 3.757, -4.196], [-1.519, 9.885, -4.196], [0.0, 1.848, -3.866], [-4.557, 7.976, -3.866], [1.519, 7.976, -3.866], [-1.519, 7.976, -3.866], [-3.038, 12.213, -3.178], [-4.557, 6.085, -3.178], [1.519, 6.085, -3.178], [-1.519, 6.085, -3.178], [0.0, 8.141, -2.462], [-1.519, 2.013, -2.462], [-3.038, 8.141, -2.462], [-6.076, 8.141, -2.462], [0.0, 6.251, -1.775], [3.038, 6.251, -1.775], [-3.038, 6.251, -1.775], [-6.076, 6.251, -1.775], [0.0, 4.341, -1.445], [3.038, 4.341, -1.445], [-3.038, 4.341, -1.445], [-1.519, 10.469, -1.445], [0.0, 9.476, -1.156], [-1.519, 3.348, -1.156], [-3.038, 9.476, -1.156], [1.519, 3.348, -1.156], [0.0, 0.476, -0.616], [-4.557, 6.604, -0.616], [1.519, 6.604, -0.616], [-1.519, 6.604, -0.616], [0.0, 9.008, 0.616], [-1.519, 2.88, 0.616], [-3.038, 9.008, 0.616], [1.519, 2.88, 0.616], [0.0, 0.008, 1.156], [-4.557, 6.136, 1.156], [1.519, 6.136, 1.156], [-1.519, 6.136, 1.156], [0.0, 5.143, 1.445], [3.038, 5.143, 1.445], [-3.038, 5.143, 1.445], [-6.076, 5.143, 1.445], [0.0, 3.233, 1.775], [-4.557, 9.361, 1.775], [-3.038, 3.233, 1.775], [-1.519, 9.361, 1.775], [0.0, 1.343, 2.462], [-4.557, 7.471, 2.462], [1.519, 7.471, 2.462], [-1.519, 7.471, 2.462], [0.0, 9.527, 3.178], [-1.519, 3.399, 3.178], [-3.038, 9.527, 3.178], [1.519, 3.399, 3.178], [0.0, 7.636, 3.866], [-1.519, 1.509, 3.866], [-3.038, 7.636, 3.866], [-6.076, 7.636, 3.866], [0.0, 5.727, 4.196], [3.038, 5.727, 4.196], [-3.038, 5.727, 4.196], [-6.076, 5.727, 4.196], [-4.557, 4.734, 4.484], [-1.519, 4.734, 4.484], [-3.038, 10.861, 4.484], [1.519, 4.734, 4.484], [-0.0, 1.848, 5.024], [-4.562, 7.982, 5.03], [1.523, 7.997, 5.015], [-1.518, 7.992, 5.029], [-4.55, 4.282, 6.266], [-1.52, 4.28, 6.258], [-3.042, 10.401, 6.265], [1.516, 4.263, 6.25], [1.521, 7.525, 6.778], [0.003, 1.352, 6.785], [-4.564, 7.525, 6.807], [-1.515, 7.557, 6.816], [0.003, 6.549, 7.087], [-3.033, 6.558, 7.112], [-6.072, 6.512, 7.124], [3.028, 6.52, 7.112], [0.003, 4.636, 7.404], [-3.032, 4.654, 7.423], [-1.516, 10.724, 7.437], [3.027, 4.59, 7.428], [-0.002, 2.71, 8.063], [-3.019, 2.736, 8.079], [-1.514, 8.876, 8.127], [-4.586, 8.837, 8.126], [-1.499, 4.845, 8.802], [1.498, 4.778, 8.796], [-4.524, 4.812, 8.849], [-3.059, 10.892, 8.844], [-1.502, 2.847, 9.362], [-3.046, 9.047, 9.588], [1.476, 2.866, 9.55], [0.07, 9.083, 9.606], [0.002, 7.181, 9.875], [3.056, 7.084, 9.907], [-3.03, 7.159, 9.945], [-6.127, 7.076, 9.953], [1.497, 6.151, 10.046], [-1.504, 6.169, 10.136], [-4.552, 6.164, 10.151], [-3.063, 12.182, 10.189], [-0.071, 3.21, 10.636], [-2.891, 3.244, 10.667], [-1.476, 9.393, 10.699], [-4.624, 9.292, 10.71], [1.374, 5.544, 11.754], [-3.127, 11.308, 11.862], [-4.512, 5.592, 11.899], [-1.493, 5.698, 11.96], [-1.433, 3.564, 12.048], [-1.28, 10.319, 12.422], [2.484, 4.061, 12.441], [0.208, 6.158, 13.297], [-3.143, 6.088, 13.356], [-0.221, 0.026, 13.507], [0.609, 9.143, 14.033], [-1.701, 1.823, 14.15], [0.597, 3.393, 14.284], [-1.849, 4.314, 14.813], [2.356, 5.493, 14.919], [-6.123, 7.156, 14.862], [-1.591, 8.608, 14.838], [-3.784, 7.717, 15.583], [0.21, 4.929, 16.301], [-2.942, 10.909, 16.15], [-4.349, 4.842, 16.16], [0.838, 7.713, 16.279], [-0.528, 1.846, 16.512], [2.179, 3.296, 16.522], [-1.817, 6.425, 16.491], [-1.786, 8.787, 17.458], [2.325, 5.656, 17.643], [-1.89, 4.111, 17.583], [-5.573, 7.044, 17.52], [-4.079, 3.174, 18.457], [-0.107, 0.318, 18.892], [0.599, 3.386, 18.93], [-3.228, 6.438, 18.896], [-0.186, 6.442, 18.925], [-3.941, 9.529, 18.921], [-5.805, 4.866, 19.078], [-2.097, 1.822, 19.112], [-5.548, 7.337, 20.134], [-2.072, 4.199, 20.155], [-1.476, 8.568, 20.117], [2.254, 5.59, 20.251]]}}], "notes_on_the_results": {"notes": ["a negative interface energy may mean that the two crystals gain by reacting, or may come from where a free chemical potential was put in its range. The barrier is that of the arrangements found, and another search could give a different one", "the search could add or remove atoms at the chemical potentials given, as if from a reservoir, and the interface energy includes what that gained; had the two crystals been their only source, with pure elements left over, the same cells would give 0.76 J/m², or less if those elements reacted in turn", "the valence edge is the highest level on the k-mesh, without spin–orbit coupling, so the gap and the hole barrier may be a little over this method's converged values"]}, "run_times": ["structure search with the learned potential PET-MAD (224 atoms): 1,290 s on 16 vCPUs (AMD EPYC).", "r²SCAN relaxation (224 atoms): 1,254 s on 16 vCPUs (Intel Xeon).", "r²SCAN single point (224 atoms): 621 s on 60 vCPUs (AMD EPYC)."]}